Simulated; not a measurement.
{"formula": "Ba8PdAu3", "space_group": "R-3m", "property": "Bader charges", "method": {"name": "r²SCAN+rVV10, with Bader's analysis of an all-electron density by linearised augmented plane waves (LAPW), on the structure that was relaxed by PAW", "program": "The DFT code, after a first analysis in the DFT code", "known_error": "LAPW is used since a first analysis by PAW showed a very flat density between the atoms. There a small change of the density can create, remove or multiply the electrons outside the atoms, and the DFT code warns that even a small error or strain can change an atom's charge by over 1 e. We give no figure for LAPW's own error, and these values are for one functional, one volume and one k-mesh, and for its default basis. A larger basis can still change or remove a faint maximum."}, "notes": ["A Bader charge is not an oxidation state: in a salt it's usually smaller, and in an alloy it also counts how the atoms share the space.", "Our own script averages the atoms' charges, and gives any maximum of the density on a bond between two like atoms of a non-metal or metalloid to those atoms.", "Electrons between the atoms, as in an electride, count as an atom's unless the density has a maximum there.", "The values leave out spin–orbit coupling."], "caution": "The crystal's structure or ground state is in some doubt; see the notes after the results.", "structure": {"cell": {"a": 9.384, "c": 22}, "sites": [["Ba", "6c", 0, 0, 0.2537], ["Ba", "18h", 0.162, 0.838, 0.0796], ["Pd", "3a", 0, 0, 0], ["Au", "9e", 0.5, 0, 0]], "relaxed_in": "r²SCAN+rVV10", "starting_structure": "a calculated one from the Alexandria database"}, "values": {"mean_charges_e": {"Ba": 0.83, "Pd": -1.69, "Au": -1.62}, "mean_basin_volumes_Å3": {"Ba": 46.2, "Pd": 43.7, "Au": 48.3}, "electrons_outside_the_atoms_per_formula_unit": 0.04}, "ground_state": {"method": "r²SCAN+rVV10", "program": "dft", "energy_above_hull_meV_per_atom": 16, "magnetic_order": "ferromagnetic", "kind_of_order_is_decided_in_this_method": false}, "notes_on_the_results": {"notes": ["The density has maxima away from the nuclei, whose 0.04 electrons per formula unit belong to no atom.", "Those maxima are faint: on the way to a nearby nucleus the density falls by at most 0.41%. The charges of a formula unit's atoms add up to the electrons outside the atoms, and so depend on them too.", "No other run in this record confirms LAPW's figures.", "The LAPW run was spin-polarised, and its cell of 12 atoms ended with an absolute magnetisation of 2.00 μB, for the first analysis's 1.98. Its warning lost_moment compares with the moments that it began with.", "The remaining notes are on the crystal's structure and ground state.", "The magnetic order is undecided, since a rougher run with opposed spins, which are slight within the atomic spheres, ended near or below parallel spins and wasn't followed up. DFT often gives a metal weak moments that the real one lacks, so this one's may not be real."]}, "run_times": {"this_property": ["r²SCAN+rVV10 single point with Bader charges (12 atoms, 243 k-points, spin-polarised): 86 s on 16 vCPUs (AMD EPYC).", "r²SCAN+rVV10 all-electron LAPW single point with Bader charges (12 atoms, 243 k-points, spin-polarised): 21 min on 4 vCPUs (Intel Xeon).", "Together these used 1.8 vCPU-hours."]}}